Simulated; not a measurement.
{"material": "amorphous SiO₂/largely crystalline HfO₂ with an oxide layer of 50% Y and 50% Zr", "family": "dipole layers between amorphous silica and largely crystalline hafnia", "design": {"dopant": "Y", "codopant": "Zr", "share": 50}, "added_cations_1e14_per_cm2": {"Y": 3.63, "Zr": 3.63}, "method": "Learned potentials made this structure. NEP89 quenched the two films, and PET-MAD relaxed them, and then, with every mass set to 25 u, melted the middle of the stack at 5000 K, held it at 3200 K for 4.5 ps, cooled it to 1400 K in 9 ps and then to 100 K, and relaxed it. r²SCAN at 500 eV (PAW, Γ point, dipole correction) then relaxed it for up to 12 steps, towards 0.12 eV/Å. Atoms tagged 0 stayed where the potentials put them, and those tagged 2 moved as one body. The undoped stacks' and crystalline oxides' values were calculated beforehand in the DFT code, with the same PAW files. A threshold shift is the vacuum step of a blank, which is the same stack with a layer of HfO₂, less this stack's.", "check_against_measurements": "This method missed its check: for six elements, differences between mean shifts were 0.32 V off, where 0.25 was allowed and predicting no change gives 0.44. That supports a large change's direction, and not its size. The other quantities are unchecked. Measured with Y alone, in other stacks: −0.14 V for 0.1 nm of its oxide, and −0.22 V for 0.7 nm (Zheng et al., IEEE Transactions on Electron Devices, 2022). No measured shift was compared for Zr.", "limits": "There is no silicon channel, gate metal or fixed charge, and the layer was put at the interface by hand. The potentials have no explicit long-range electrostatics. PET-MAD's energies favour large dipoles more than r²SCAN's do, so it probably exaggerates differences between layers. The slab's free faces can set its gap. The melt's height is fixed by an assumed volume for each oxide, which the added thickness mostly repeats.", "note": "This is one small glass. Its step scatters from glass to glass by 0.6 to 1.2 V, depending on the layer, so only the mean of many is a prediction. A state's shares are as the DFT code divides it among the atoms, and another division would give other shares.", "zero_of_the_shifts": "The blank only adds HfO₂ to HfO₂, which should shift nothing, yet its vacuum step lies 0.26 ± 0.05 V from that of the stack with no layer, for an unknown cause. So the zero of these shifts is unsure by about that much, and those from the blank were mostly more negative than the measured ones.", "threshold_shift_of_all_cells_V": {"mean": -0.286, "standard_error": 0.068, "cells": 128, "mean_from_the_stack_with_no_layer": -0.021}, "r2SCAN": {"vacuum_step_hafnia_less_silica_eV": -0.54, "slab_gap_eV": 3.664, "highest_filled_state_shares": {"O": 0.95, "Si": 0.03, "Hf": 0.01, "Zr": 0.01, "Y": 0.01}, "lowest_empty_state_shares": {"O": 0.53, "Si": 0.47, "Hf": 0.0, "Zr": 0.0, "Y": 0.0}, "threshold_shift_V": -0.428, "largest_force_left_eV_per_angstrom": 0.597, "dopants": {"Y": {"effective_coordination_number": 5.29, "oxygen_bond_angstrom": 2.253, "share_of_its_oxygens_on_Si": 0.44, "share_of_its_oxygens_on_Hf": 0.39}, "Zr": {"effective_coordination_number": 5.72, "oxygen_bond_angstrom": 2.114, "share_of_its_oxygens_on_Si": 0.19, "share_of_its_oxygens_on_Hf": 0.67}}, "Si_O_Si_bridges": 42, "oxygens_on_one_Si": 11, "O_O_bonds": 0}, "structure_from_the_learned_potentials": {"cell_angstrom": [10.5, 10.5, 29.0], "elements": "O O O Si O O Si O O Si Si Si O O Si Si O Si O Si O Si Si Si O O Si O Si O O O Si Si O O Si O O Si O O Si O O O O O O O O O O Si O Si Si O O Si O O O O O O O O Si O O O O Hf Hf O O O O O O O O Hf Hf O O Hf O O O Hf O O O O Hf Hf O O O O Hf O Hf O O O Hf O Hf Hf O O O O O Hf Hf Hf O O O Hf Hf O O Hf O Hf O O O Hf O Hf O O O O Hf O Hf O O Zr O O O Y O O O O Y O O Zr O O Zr O Zr O Y Y", "tags": "0110111100111100010000100000110111010111101111010000110011100111100010102121122122212112121111111122221112222122121112211221221112222211211222111111111111111111111111", "positions_angstrom": [[9.99, 1.163, 5.211], [7.26, 2.194, 11.635], [9.929, 5.402, 15.575], [6.334, 0.602, 7.001], [10.336, 8.31, 9.14], [5.785, 1.504, 13.609], [5.469, 0.102, 14.335], [1.483, 7.307, 11.024], [8.33, 4.993, 7.703], [7.31, 4.896, 8.968], [10.493, 1.081, 8.709], [5.503, 9.57, 9.16], [7.179, 6.035, 10.085], [2.718, 1.948, 10.22], [10.016, 8.405, 7.592], [2.273, 7.023, 6.821], [2.165, 5.665, 5.923], [8.004, 6.381, 11.506], [5.89, 4.426, 8.287], [10.462, 2.546, 6.0], [2.137, 4.033, 7.992], [7.879, 7.685, 5.778], [3.051, 3.195, 11.173], [8.198, 4.75, 6.087], [9.816, 9.944, 7.091], [5.176, 10.099, 6.449], [4.969, 8.501, 6.671], [7.59, 0.715, 5.982], [5.959, 2.701, 12.552], [8.345, 5.174, 12.458], [8.616, 7.689, 7.215], [2.728, 9.889, 11.245], [0.464, 2.536, 12.716], [0.188, 7.069, 10.178], [2.608, 6.528, 8.346], [8.037, 3.615, 9.687], [9.007, 10.452, 5.766], [0.464, 5.615, 9.423], [2.852, 4.609, 10.381], [8.561, 2.514, 10.701], [1.413, 1.017, 15.351], [3.49, 7.952, 6.226], [5.744, 8.282, 12.114], [9.368, 7.08, 11.059], [9.297, 1.275, 9.746], [7.381, 6.871, 15.269], [8.546, 9.016, 5.014], [1.93, 3.194, 12.374], [6.987, 0.029, 8.366], [0.841, 7.789, 6.87], [8.214, 6.169, 5.244], [1.482, 3.083, 5.639], [4.588, 7.202, 12.494], [0.677, 0.03, 14.242], [6.249, 7.796, 5.933], [5.566, 3.624, 6.888], [2.02, 5.21, 9.112], [7.171, 7.554, 12.274], [1.338, 0.302, 9.019], [2.477, 4.132, 6.407], [10.492, 2.224, 7.583], [5.816, 9.014, 10.628], [6.122, 4.057, 13.397], [4.199, 0.071, 9.159], [2.376, 5.942, 13.914], [5.664, 2.043, 7.201], [4.088, 3.887, 6.26], [4.992, 8.235, 8.26], [2.787, 0.338, 9.999], [6.736, 4.058, 5.84], [0.582, 0.934, 12.862], [9.41, 3.754, 5.657], [3.663, 0.521, 21.972], [8.888, 0.62, 19.726], [2.25, 5.778, 22.457], [2.542, 0.998, 18.05], [2.487, 9.304, 20.295], [8.871, 2.279, 23.937], [8.873, 9.275, 23.938], [2.73, 7.689, 18.256], [1.135, 0.528, 22.172], [6.386, 4.029, 22.172], [0.813, 9.279, 23.984], [6.784, 3.028, 17.344], [10.167, 0.527, 23.564], [10.214, 2.139, 20.157], [1.618, 5.741, 16.847], [2.251, 9.278, 22.458], [3.174, 3.608, 15.235], [8.872, 5.779, 23.939], [5.615, 4.329, 18.521], [0.909, 8.641, 18.411], [10.397, 8.467, 16.815], [0.088, 6.985, 19.125], [8.417, 6.529, 17.953], [2.456, 2.334, 20.347], [3.982, 7.816, 19.827], [9.934, 1.809, 16.069], [8.914, 7.522, 21.98], [3.621, 9.276, 23.93], [8.915, 0.523, 21.981], [0.812, 2.279, 23.985], [3.395, 5.763, 17.748], [5.264, 7.0, 18.574], [8.956, 3.866, 19.978], [6.387, 0.53, 22.172], [3.661, 4.025, 21.974], [1.133, 4.028, 22.169], [4.914, 7.528, 23.559], [8.005, 5.763, 20.393], [7.503, 9.279, 22.465], [2.249, 2.279, 22.457], [7.631, 9.298, 20.326], [6.06, 2.278, 23.985], [6.545, 10.141, 15.475], [7.715, 2.32, 20.371], [4.811, 9.664, 19.042], [4.914, 0.527, 23.558], [10.167, 4.027, 23.563], [1.119, 2.543, 18.718], [6.526, 4.56, 16.096], [1.136, 7.527, 22.171], [6.388, 7.529, 22.174], [4.213, 3.729, 19.857], [4.914, 4.028, 23.558], [6.061, 5.777, 23.986], [3.002, 3.734, 18.225], [8.677, 7.628, 19.75], [7.248, 8.648, 17.469], [7.501, 2.279, 22.464], [3.619, 2.276, 23.928], [3.621, 5.779, 23.929], [0.814, 5.777, 23.984], [10.166, 7.527, 23.563], [0.302, 4.392, 19.196], [10.142, 5.498, 17.593], [3.663, 7.524, 21.972], [5.205, 1.709, 16.944], [10.026, 9.403, 19.647], [8.912, 4.026, 21.981], [7.502, 5.779, 22.466], [6.061, 9.28, 23.985], [3.572, 0.596, 19.815], [10.183, 1.087, 17.916], [8.152, 2.585, 15.753], [6.528, 6.407, 17.052], [4.567, 2.991, 11.711], [9.866, 2.887, 11.577], [5.006, 1.926, 19.843], [2.502, 8.118, 12.587], [4.515, 6.258, 16.171], [7.534, 0.989, 18.152], [1.213, 9.08, 13.993], [4.013, 0.284, 15.04], [8.546, 8.678, 15.692], [5.498, 9.469, 13.182], [0.001, 3.216, 14.129], [3.255, 1.789, 16.17], [3.4, 5.784, 19.959], [8.549, 3.92, 18.012], [6.129, 10.272, 17.561], [9.65, 0.076, 14.908], [1.352, 4.699, 15.046], [0.731, 3.236, 16.768], [8.124, 4.626, 14.512], [4.5, 5.408, 14.179]]}, "structure_after_r2SCAN": {"cell_angstrom": [10.5, 10.5, 29.0], "elements": "O O O Si O O Si O O Si Si Si O O Si Si O Si O Si O Si Si Si O O Si O Si O O O Si Si O O Si O O Si O O Si O O O O O O O O O O Si O Si Si O O Si O O O O O O O O Si O O O O Hf Hf O O O O O O O O Hf Hf O O Hf O O O Hf O O O O Hf Hf O O O O Hf O Hf O O O Hf O Hf Hf O O O O O Hf Hf Hf O O O Hf Hf O O Hf O Hf O O O Hf O Hf O O O O Hf O Hf O O Zr O O O Y O O O O Y O O Zr O O Zr O Zr O Y Y", "tags": "0110111100111100010000100000110111010111101111010000110011100111100010102121122122212112121111111122221112222122121112211221221112222211211222111111111111111111111111", "positions_angstrom": [[9.99, 1.163, 5.211], [7.443, 2.336, 11.803], [10.136, 5.869, 15.341], [6.334, 0.602, 7.001], [10.32, 8.326, 9.142], [5.37, 1.67, 13.275], [5.793, 0.397, 14.208], [1.646, 7.411, 10.879], [8.33, 4.993, 7.703], [7.31, 4.896, 8.968], [10.573, 1.223, 8.825], [5.56, 9.591, 9.135], [7.306, 6.11, 10.023], [3.018, 2.08, 10.206], [10.016, 8.405, 7.592], [2.273, 7.023, 6.821], [2.165, 5.665, 5.923], [8.107, 6.431, 11.462], [5.89, 4.426, 8.287], [10.462, 2.546, 6.0], [2.137, 4.033, 7.992], [7.879, 7.685, 5.778], [3.285, 3.39, 11.093], [8.198, 4.75, 6.087], [9.816, 9.944, 7.091], [5.176, 10.099, 6.449], [4.969, 8.501, 6.671], [7.59, 0.715, 5.982], [6.055, 2.942, 12.502], [8.336, 5.189, 12.396], [8.616, 7.689, 7.215], [2.908, 10.046, 11.292], [0.681, 2.787, 12.599], [0.276, 7.118, 10.175], [2.608, 6.528, 8.346], [8.015, 3.631, 9.714], [9.007, 10.452, 5.766], [0.473, 5.638, 9.431], [2.956, 4.754, 10.296], [8.676, 2.677, 10.788], [1.847, 1.203, 15.097], [3.49, 7.952, 6.226], [5.938, 8.442, 12.107], [9.537, 7.083, 11.163], [9.378, 1.402, 9.854], [7.693, 7.133, 15.214], [8.546, 9.016, 5.014], [2.17, 3.375, 12.29], [6.987, 0.029, 8.366], [0.841, 7.789, 6.87], [8.214, 6.169, 5.244], [1.482, 3.083, 5.639], [4.752, 7.435, 12.508], [0.922, 0.292, 14.071], [6.249, 7.796, 5.933], [5.566, 3.624, 6.888], [2.016, 5.232, 9.09], [7.331, 7.649, 12.21], [1.428, 0.482, 9.14], [2.477, 4.132, 6.407], [10.492, 2.224, 7.583], [5.966, 9.147, 10.615], [6.254, 4.149, 13.527], [4.262, 0.09, 9.112], [2.601, 6.23, 13.759], [5.664, 2.043, 7.201], [4.088, 3.887, 6.26], [4.992, 8.235, 8.26], [2.94, 0.467, 10.032], [6.736, 4.058, 5.84], [0.777, 1.18, 12.686], [9.41, 3.754, 5.657], [4.02, 1.548, 21.711], [9.116, 1.486, 19.414], [2.607, 6.805, 22.196], [2.851, 1.901, 17.859], [2.792, 10.377, 20.089], [9.228, 3.306, 23.676], [9.23, 10.302, 23.677], [2.811, 8.793, 17.949], [1.492, 1.556, 21.911], [6.743, 5.057, 21.911], [1.17, 10.306, 23.723], [6.894, 3.696, 17.482], [10.524, 1.555, 23.303], [10.436, 3.118, 19.644], [1.739, 6.515, 16.477], [2.608, 10.305, 22.196], [3.42, 3.993, 15.026], [9.229, 6.807, 23.678], [5.943, 5.32, 18.492], [0.997, 9.741, 17.996], [10.521, 8.857, 16.522], [0.38, 8.001, 18.881], [8.523, 7.875, 17.768], [2.783, 3.313, 20.097], [4.096, 8.806, 19.574], [10.192, 2.244, 15.848], [9.271, 8.55, 21.718], [3.978, 10.303, 23.669], [9.272, 1.55, 21.72], [1.169, 3.306, 23.724], [3.375, 6.824, 17.532], [5.265, 7.788, 18.402], [9.204, 4.906, 19.621], [6.744, 1.558, 21.91], [4.018, 5.052, 21.713], [1.49, 5.055, 21.908], [5.271, 8.555, 23.298], [8.326, 6.746, 20.161], [7.86, 10.306, 22.204], [2.606, 3.306, 22.195], [7.938, 10.282, 20.074], [6.417, 3.305, 23.724], [7.175, 11.004, 15.032], [7.99, 3.332, 19.983], [5.084, 10.575, 18.796], [5.271, 1.554, 23.296], [10.524, 5.054, 23.302], [1.474, 3.526, 18.437], [6.442, 5.003, 16.023], [1.493, 8.554, 21.91], [6.744, 8.557, 21.912], [4.413, 4.796, 19.651], [5.271, 5.055, 23.297], [6.418, 6.805, 23.725], [3.186, 4.824, 18.067], [9.048, 8.603, 19.609], [6.759, 9.182, 16.745], [7.858, 3.306, 22.202], [3.976, 3.303, 23.666], [3.978, 6.806, 23.668], [1.171, 6.804, 23.722], [10.523, 8.554, 23.302], [0.424, 5.349, 18.574], [10.234, 6.763, 17.191], [4.02, 8.551, 21.711], [5.39, 2.488, 16.709], [10.326, 10.307, 19.52], [9.268, 5.054, 21.72], [7.859, 6.806, 22.204], [6.418, 10.307, 23.724], [3.961, 1.58, 19.568], [10.538, 1.416, 17.648], [8.525, 3.244, 15.991], [6.642, 6.935, 17.065], [4.853, 3.437, 11.492], [10.063, 3.156, 11.473], [5.319, 3.016, 19.404], [2.611, 8.195, 12.519], [4.673, 6.871, 16.059], [7.662, 1.606, 17.929], [1.321, 9.294, 13.83], [4.663, 0.401, 15.429], [8.503, 9.147, 15.443], [5.906, 9.619, 13.23], [0.232, 3.476, 14.011], [3.485, 2.228, 15.91], [3.358, 6.813, 19.844], [8.439, 5.297, 17.774], [6.178, 10.982, 17.073], [9.936, 0.499, 14.786], [1.501, 5.124, 14.92], [1.196, 3.55, 16.443], [8.187, 5.041, 14.574], [4.751, 5.661, 14.242]]}, "run_times": ["melt and quench of 2 cells with the learned potential PET-MAD, 64 runs (166 atoms): 2,063 to 6,118 s each on 4 vCPUs (AMD EPYC, Intel Xeon).", "r²SCAN relaxation, 128 runs (166 atoms): 125 to 1,102 s each on 16 vCPUs (AMD EPYC, Intel Xeon).", "HSE06 single point, 4 runs (166 atoms): 423 to 1,475 s each on 16 vCPUs (AMD EPYC, Intel Xeon)."]}